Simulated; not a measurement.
{"formula": "Na9GdGe4S12", "space_group": "C2", "property": "relaxed structure and formation energy", "method": {"name": "r²SCAN", "program": "dft", "known_error": "On compounds other than oxides and halides in our tests, it missed measured formation enthalpies by 0.06 eV per atom and volumes by 1.6% on average. Its competing phases and elements may have used any of our builds. Put on one zero, their energies agreed within 0.13 meV per atom in nine of ten, but about one magnetic run in fifty ended in another state."}, "notes": ["A learned potential took the relaxation's first steps, and DFT finished it. No distortion of lower symmetry was looked for, except any that an order of spins or orbitals brings, so the crystal may be unstable against one.", "The hull is built from a list of measured and predicted phases of these elements, in the same method. Most of those were relaxed by a learned potential and then loosely by DFT, which in a few left the potential's cell as it was.", "A label such as Na1 counts that element's sites, in the structure's order.", "Our list of phases has no other structure of this formula, so none was compared.", "The gap in r²SCAN is typically 20 to 30% too narrow, by our tests.", "r²SCAN can choose the wrong magnetic order, or give one to a crystal that really has none."], "caution": "Some of these results are doubtful; see the notes after them.", "structure": {"cell": {"a": 13.527, "b": 11.732, "c": 7.614, "beta": 105.58}, "sites": [["Na", "2a", 0, 0, 0], ["Na", "2a", 0, 0.3577, 0], ["Na", "2b", 0, 0.8679, 0.5], ["Na", "4c", 0.2427, 0.1846, 0.2373], ["Na", "4c", 0.2426, 0.0203, 0.747], ["Na", "4c", 0.2437, 0.8331, 0.246], ["Gd", "2b", 0, 0.4992, 0.5], ["Ge", "4c", 0.0268, 0.1753, 0.3627], ["Ge", "4c", 0.0312, 0.6814, 0.8652], ["S", "4c", 0.1079, 0.6707, 0.3732], ["S", "4c", 0.1119, 0.1818, 0.8681], ["S", "4c", 0.1204, 0.3393, 0.3813], ["S", "4c", 0.1227, 0.5225, 0.8579], ["S", "4c", 0.1241, 0.8352, 0.8713], ["S", "4c", 0.1273, 0.0262, 0.3685]], "relaxed_in": "r²SCAN", "before_relaxation": {"source": "a guess, made by putting other elements into another crystal's structure, and relaxing or resizing it with learned potentials", "space_group": "C2", "cell": {"a": 13.527, "b": 11.739, "c": 7.605, "beta": 105.5}, "sites": [["Na", "2a", 0, 0, 0], ["Na", "2a", 0, 0.3531, 0], ["Na", "2b", 0, 0.8633, 0.5], ["Na", "4c", 0.2414, 0.1834, 0.2341], ["Na", "4c", 0.243, 0.0167, 0.7461], ["Na", "4c", 0.2444, 0.8346, 0.2453], ["Gd", "2b", 0, 0.4985, 0.5], ["Ge", "4c", 0.0271, 0.1731, 0.3629], ["Ge", "4c", 0.0313, 0.6799, 0.8651], ["S", "4c", 0.108, 0.6694, 0.3722], ["S", "4c", 0.1125, 0.1795, 0.8659], ["S", "4c", 0.1201, 0.3372, 0.3789], ["S", "4c", 0.1221, 0.5207, 0.858], ["S", "4c", 0.1238, 0.8341, 0.8716], ["S", "4c", 0.1276, 0.024, 0.3673]]}}, "values": {"formation_energy_eV_per_atom": -1.209, "energy_above_hull_meV_per_atom": 0, "cohesive_energy_eV_per_atom": 3.7, "band_gap_eV": 2.57, "density_g_per_cm3": 2.97, "volume_Å3_per_atom": 22.38, "magnetic_order": "ferromagnetic", "kind_of_order_is_decided_in_this_method": false, "net_moment_μB_per_formula_unit": 7.0, "dimensions_of_bonding": 3, "is_polar": true, "nearest_neighbours_Å": {"Ge–S": 2.19, "Na–S": 2.78, "Gd–S": 2.79}, "neighbours": {"Na1 and Na2": "6 S at 2.89 to 2.94 Å [NaS₆ octahedron, angles 79 to 101°]", "Na3": "6 S (2 at 2.89, 2 at 2.90 and 2 at 3.03 Å) [NaS₆ octahedron, angles 78 to 100°]", "Na4": "6 S at 2.78 to 3.11 Å [NaS₆ octahedron, uneven bonds, angles 81 to 101°]", "Na5 and Na6": "6 S at 2.88 to 3.14 Å [NaS₆ octahedron, angles 78 to 103°]", "Gd": "6 S (2 at 2.79 and 4 at 2.80 Å) [GdS₆ octahedron, angles 80 to 98°]", "Ge1 and Ge2": "3 S at 2.19 to 2.29 Å and 1 Ge at 2.39 to 2.42 Å [GeS₃, with angles of 106 to 116°]", "S1, S3 and S4": "1 Ge at 2.24 to 2.29 Å, 1 Gd at 2.79 to 2.80 Å and 4 Na at 2.86 to 3.14 Å", "S2, S5 and S6": "1 Ge at 2.19 to 2.21 Å and 5 Na at 2.78 to 3.04 Å"}, "shortest_distances_of_other_pairs_Å": {"Na–Ge": 3.31, "Gd–Ge": 3.44, "Na–Na": 3.67, "Na–Gd": 3.99}, "lowest_mixture_of_other_formulas": [{"formula": "Na4Ge2S5", "space_group": "P-1", "share_of_atoms": 0.846, "formation_energy_eV_per_atom": -1.043, "structure_is_by_analogy": true}, {"formula": "NaGdS2", "space_group": "R-3m", "share_of_atoms": 0.154, "formation_energy_eV_per_atom": -2.098, "structure_is_from": "the Materials Project"}], "energy_above_that_mixture_meV_per_atom": -4}, "notes_on_the_results": {"notes": ["Through its 6 S, each Na shares edges with 7 to 9 Na, 0 to 2 Gd and 0 to 2 Ge, and corners with 3 to 6 Na (Na–S–Na 165 to 178°), 0 to 1 Gd and 2 to 6 Ge. Through its 6 S, Gd shares edges with 9 Na and 2 Ge, and corners with 6 Na and 2 Ge. Through its 3 S, Ge1 shares edges with 3 Na, and corners with 8 Na and 1 Gd. Through its 3 S, Ge2 shares edges with 2 Na and 1 Gd, and corners with 9 Na.", "The formation energy is relative to bcc Na, ferromagnetic hcp Gd, diamond Ge and orthorhombic S₈.", "The relaxed crystal is itself among the listed phases, one built by analogy with a form of Na₉SmGe₄Se₁₂.", "The magnetic order is undecided, since the lowest states are too close to rank with confidence. The spins lie 7.6 Å or more apart and hardly couple, so they would be paramagnetic at all but the lowest temperatures.", "Whether the band gap is direct is left open, since the calculated cell is nearly 2 copies of a smaller one, whose bands it folds together."]}, "run_times": {"relaxation_and_ground_state": ["The learned potential PET-OMat, first guess at the structure, which DFT may not use (26 atoms): 7 s on 4 vCPUs (Intel Xeon).", "r²SCAN single point, 14 runs (spin-polarised): from 6 s (26 atoms, 18 k-points, light settings) to 42 s (26 atoms, 80 k-points) on 16 vCPUs, summing to 3.7 min.", "r²SCAN relaxation (26 atoms, 18 k-points, spin-polarised, 6 steps): 15 s on 16 vCPUs (AMD EPYC).", "r²SCAN single point with band energies, 2 runs (26 atoms, 80 k-points, spin-polarised): 51 s (bands at 70 k-points) and 92 s (bands at 71 k-points) on 16 vCPUs.", "Together these used 1.7 vCPU-hours."]}}